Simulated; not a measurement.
{"step": "HCOOH* + Cl* → HCOO* + HCl*", "face": "Rh(111)", "about": "Part of a network of reactions for the thermal atomic layer deposition of Rh on itself. The slab was cut from the crystal at rev-vdW-DF2's lattice (a = 3.811 Å), and is 6.6 Å thick, with its lowest 50% of atoms held. In rev-vdW-DF2's tests of this slab with Cl, CO and an adatom, a finer k-mesh than the energies' moved an energy of adsorption by up to 0.01 eV (0.6%), a wider cell (where the site was the same) by 0.04 eV (2.1%), and more held layers by 0.06 eV (3.0%), where the percentages are of those energies' mean size. The clean slab has no moment in rev-vdW-DF2, but r²SCAN+rVV10 has a magnetic state that is 3 meV an atom lower, which isn't used.", "method": "Plane-wave PAW DFT in our DFT code. rev-vdW-DF2 made the structures and vibrations, from starts that learned potentials proposed, and r²SCAN+rVV10, optB88-vdW and RPBE are single points on those structures. optB88-vdW is close kin to rev-vdW-DF2, so their agreement shows little, and RPBE has no dispersion, so it binds large fragments too weakly. A star marks what is adsorbed. Each fragment is alone in its cell on a clean face, where a film that grows is crowded and rough. Energies are electronic, with no zero-point energy unless they say so. The slab is Rh64, with its lowest 32 atoms held, in a cell of 1.01 nm² by 25 Å, with a dipole correction. Its k-mesh is 2×2 shifted for structures and 3×3 shifted for energies, which are extrapolated from a Gaussian smearing of 0.2 eV. Each energy had a search for lower electronic states. rev-vdW-DF2's also tested for a magnet, and the other methods have spin only where it found one. Wavenumbers are with the slab held still, so by the reduced mass the stretch of a bond to one of its atoms is too low, by up to about half where that atom is much the lighter. Reactants and products are each at their lowest found, and apart, from runs that aren't among those timed here. Atoms count as bonded within 1.22 times the sum of their covalent radii plus 0.1 Å, and hollows of different stacking aren't told apart.", "search": "The learned potential PET-MAD began 18 scans and 40 guesses with the bonds half made, and refined the lowest, which it also tried at 24 other places. Another learned potential climbed from 32 copies of the lowest tops. DFT tried 2 of the lowest paths, and a lower one may exist. Moves between sites and conformers are taken to be faster than the step. One calculator jumped between all these structures, which is the likely cause of any warning on its trajectory's energy.", "known_errors": ["Against 15 barriers of small molecules on Ru, Rh, Ir and NiAl, derived from measurements (three are those of functionals that match molecular beams, one of them RPBE), the mean absolute error was 0.41 eV (46% of the mean size) in rev-vdW-DF2, 0.50 (55%) in r²SCAN+rVV10, 0.35 (39%) in optB88-vdW and 0.16 (18%) in RPBE. On average rev-vdW-DF2 put the 7 from the gas 0.56 eV (77%) too low, the 5 splittings on the surface 0.29 eV (31%) too low and the 3 recombinations 0.28 eV (22%) too high. In rev-vdW-DF2, 29 differences between them of over 0.2 eV (0.87 on average) were 58% off, and 86% had the right sign. So rev-vdW-DF2 missed our pass mark (0.2 eV and 25%, with differences under 50% off and 85% right in sign). RPBE met it. Trends between faces are barely tested. No measured case had a halogen, a precursor or a large ligand, or was on Mo or a silicide.", "A random 162 steps were searched again on PET-MAD alone, about three times as hard and from another seed. In rev-vdW-DF2 its top was over 0.1 eV lower (about 14% of a typical barrier) in 24, and that much higher in 11. Only 10 of the lower ones were converged saddles that lead to the products, and those were at most 0.5 eV lower.", "As a test of the program alone, VASP made r²SCAN+rVV10 single points on the same structures for 1099 steps of smaller fragments without spin. Its barriers differed from our DFT code's by a mean 0.004 eV (0.6% of their mean size), and by at most 0.03."], "outcome": "The top is a saddle that was converged on DFT's forces, with a negative curvature along its mode. DFT relaxations from its two sides gave the structures before and after it. Those could stop at 0.05 eV/Å, so either may be a shelf and no true minimum.", "top_above_the_reactants_eV": {"rev-vdW-DF2": 0.95, "r²SCAN+rVV10": 1.01, "optB88-vdW": 0.84, "RPBE": 0.81, "range": "0.20 eV, 22% of their mean size (0.17 eV without RPBE)"}, "reaction_energy_eV": {"rev-vdW-DF2": 0.9, "r²SCAN+rVV10": 0.95, "optB88-vdW": 0.82, "RPBE": 0.87, "range": "0.13 eV, 15% of their mean size (0.13 eV without RPBE)", "signs": "agree"}, "rates": {"about": "By transition-state theory, at kT/h over the highest in free energy of the top and the two sides, with no tunnelling, diffusion or count of equivalent paths. Where two fragments meet, a constant is per site, and is to be multiplied by both coverages. The adsorbate's atoms vibrate harmonically on a rigid slab, with imaginary modes and those under 50 cm⁻¹ raised to that, which understates the entropy of what is loosely bound.", "°C": [200, 300, 400], "forward": {"rev-vdW-DF2_zero_point_change_to_the_top_eV": -0.1, "rev-vdW-DF2_prefactor_over_the_top_at_300_°C_per_s": "1.5e+13", "log10_rate_constant_per_s": {"rev-vdW-DF2": [4.1, 5.7, 6.9], "r²SCAN+rVV10": [3.4, 5.2, 6.4], "optB88-vdW": [5.2, 6.7, 7.7], "RPBE": [5.5, 6.9, 7.9], "range": [2.1, 1.7, 1.5], "range_without_RPBE": [1.8, 1.5, 1.3]}}, "backward": {"rev-vdW-DF2_zero_point_change_to_the_top_eV": 0.0, "rev-vdW-DF2_prefactor_over_the_top_at_300_°C_per_s": "1.2e+12", "log10_rate_constant_per_s": {"rev-vdW-DF2": [11.6, 11.7, 11.7], "r²SCAN+rVV10": [11.4, 11.5, 11.6], "optB88-vdW": [11.9, 11.9, 11.9], "RPBE": [12.7, 12.6, 12.5], "range": [1.3, 1.1, 0.9], "range_without_RPBE": [0.5, 0.4, 0.3]}}}, "in_rev-vdW-DF2": {"apart": {"HCOOH*": "O to 1 Rh", "Cl*": "Cl to 3 Rh", "HCl*": "Cl to 1 Rh", "HCOO*": "O to 1 Rh (×2)"}, "along_the_path": {"before": {"eV_against_the_top_on_the_structures_mesh": -0.47, "parting_O4–H5_Å": 1.04, "forming_H5–Cl6_Å": 1.9, "bonded": "O to 1 Rh (×2); Cl to 1 Rh"}, "top": {"eV_against_the_top_on_the_structures_mesh": 0.0, "parting_O4–H5_Å": 2.61, "forming_H5–Cl6_Å": 1.31, "bonded": "O to 1 Rh (×2)"}, "after": {"eV_against_the_top_on_the_structures_mesh": -0.04, "parting_O4–H5_Å": 3.23, "forming_H5–Cl6_Å": 1.32, "bonded": "O to 1 Rh (×2); Cl to 1 Rh"}}, "at_the_top": {"bonds_to_the_slab_Å": {"O1–Rh(s)": [2.1], "O4–Rh(s)": [2.1]}, "own_bonds_Å": {"O1–C2": 1.26, "C2–H3": 1.11, "C2–O4": 1.27, "H5–Cl6": 1.31}, "bader_charge_e": -0.52, "bader_charges_e": {"O1": -1.09, "C2": 1.57, "H3": 0.08, "O4": -1.1, "H5": 0.3, "Cl6": -0.28}, "work_function_eV": {"clean": 5.43, "with_it": 5.03}, "d_band_centre_of_the_bonded_atoms_when_clean_eV": -1.77, "largest_move_of_a_slab_atom_Å": 0.08, "wavenumbers_cm-1": "54i 29 61 81 113 118 213 223 307 313 341 742 957 1289 1322 1486 2671 2941", "structure_Å": "O1 0.00 0.00 2.16; C2 -0.53 1.01 2.71; H3 -0.51 1.02 3.82; O4 -1.08 2.01 2.16; H5 -1.25 4.57 2.60; Cl6 -1.23 5.83 2.96; Rh(s) 0.11 -0.24 0.08; Rh(s) -1.24 2.11 0.07"}}, "notes": ["In RPBE the top lies below the reactants or the products, so the barrier is only the rise to the higher of those."], "run_times": ["a search for a fragment's poses with the learned potential PET-MAD (69 atoms): 564 s on 16 vCPUs (AMD EPYC).", "a search for a step's saddles with the learned potential PET-MAD (70 atoms): 1,781 s on 16 vCPUs (AMD EPYC).", "rev-vdW-DF2 search for a saddle and its ends in our DFT code, with the learned potential PET-MAD choosing the steps (70 atoms): 967 s on 16 vCPUs (AMD EPYC).", "rev-vdW-DF2 relaxation of a slab in our DFT code (64 atoms): 27 s on 16 vCPUs (AMD EPYC).", "rev-vdW-DF2 single point on a slab in our DFT code, with a search for lower electronic states, 3 runs (64 to 70 atoms): 18 to 444 s each on 16 vCPUs (AMD EPYC).", "r²SCAN+rVV10 single point on a slab in our DFT code, with a search for lower electronic states, 2 runs (64 to 70 atoms): 101 to 226 s each on 16 vCPUs (AMD EPYC).", "optB88-vdW single point on a slab in our DFT code, with a search for lower electronic states, 2 runs (64 to 70 atoms): 40 to 96 s each on 16 vCPUs (AMD EPYC).", "RPBE single point on a slab in our DFT code, with a search for lower electronic states, 2 runs (64 to 70 atoms): 29 to 59 s each on 16 vCPUs (AMD EPYC).", "searches for saddles and their ends with a learned potential, and not DFT (70 atoms): 30 s on one shared H100.", "rev-vdW-DF2 force constants of an adsorbate by finite differences in our DFT code (70 atoms): 905 s on 16 vCPUs (AMD EPYC)."]}